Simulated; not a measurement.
{"formula": "ZrNiRhGa", "space_group": "I-4m2", "property": "orbital make-up of the electronic states", "method": {"name": "r²SCAN, with Löwdin's projections of the states", "program": "our DFT code", "known_error": "In our tests on 61 crystals, our DFT code and VASP agreed within 0.05 eV on a centre and 1 point on a share nine times in ten, but another choice of orbitals often changes a share by 10 to 60% of itself, and typically moves a centre by 0.1 eV, or by 0.3 for an early metal's d and 0.7 for a metal's p."}, "notes": ["Our DFT code projects the states on free atoms' orbitals, made orthogonal by Löwdin's method, and our own script averages over energy, so counts and shares are approximate.", "A shell's centre is the mean energy of the middle 80% of its filled states, over all its element's atoms, and its marks are the means around their 10% and 90% points. Its count includes its share of the bonds, so a formally empty shell has one too.", "Energies are from the Fermi level, and states are counted down to −12 eV, or −17 for Zr 4d, Ga 4s and Ga 4p. A shell may have gaps between its marks, so its centre is a mean and needn't be a level. Weight in a distant band can pull a mark far out, and the centre too.", "Densities of states are of both spins, and are converged to about 5%, except beside narrow peaks and in dips. Those at the Fermi level are averaged over about 0.1 eV, so beside a steep edge they take in its tail.", "The rest of the states lies in shells that aren't named, such as most elements' outer s, or in no orbital, as between the atoms. Most metals' empty p shells aren't projected on, so their neighbours' counts and shares take in part of that weight."], "structure": {"cell": {"a": 4.044, "c": 7.247}, "sites": [["Zr", "2a", 0, 0, 0], ["Ni", "2c", 0, 0.5, 0.25], ["Rh", "2d", 0, 0.5, 0.75], ["Ga", "2b", 0, 0, 0.5]], "relaxed_in": "r²SCAN", "starting_structure": "a calculated one from the Alexandria database"}, "values": {"filled_shells": {"Zr 4d": {"electrons_per_atom": 3.1, "centre_eV": -3.08, "lower_mark_eV": -6.1, "upper_mark_eV": -0.8}, "Ni 3d": {"electrons_per_atom": 8.8, "centre_eV": -2.25, "lower_mark_eV": -3.6, "upper_mark_eV": -1.4}, "Rh 4d": {"electrons_per_atom": 8.3, "centre_eV": -3.13, "lower_mark_eV": -4.7, "upper_mark_eV": -1.6}, "Ga 4s": {"electrons_per_atom": 1.2, "centre_eV": -7.46, "lower_mark_eV": -8.7, "upper_mark_eV": -2.7}, "Ga 4p": {"electrons_per_atom": 2.4, "centre_eV": -3.5, "lower_mark_eV": -5.6, "upper_mark_eV": -0.8}}, "states_at_the_fermi_level_per_eV_per_atom": 0.22, "mean_states_per_eV_per_atom_in_ranges_from_the_fermi_level": {"−1.5 to 0 eV": 0.47, "−0.3 to 0 eV": 0.37, "0 to 0.3 eV": 0.66, "0 to 1.5 eV": 0.5}, "shares_at_the_fermi_level_percent": {"Ni 3d": 27, "Zr 4d": 26, "Ga 4p": 21, "Rh 4d": 18, "the rest": 8}, "states_at_the_fermi_level_per_eV_per_atom_of_its_element": {"Zr 4d": 0.23, "Ni 3d": 0.24, "Rh 4d": 0.16, "Ga 4s": 0.004, "Ga 4p": 0.18}}, "ground_state": {"method": "r²SCAN", "program": "our DFT code", "energy_above_hull_meV_per_atom": 91, "magnetic_order": "none"}, "notes_on_the_results": {"notes": ["Within 1.5 eV of the Fermi level the density of states, per eV and atom and averaged over about 0.1 eV, is highest (1.76) at +0.30 eV. It stays above half of that from +0.18 to +0.42 eV. Within 1.5 eV of the Fermi level it is lowest (0.19) at +0.05 eV."]}, "run_times": {"this_property": ["Our DFT code, r²SCAN single point with density of states (4 atoms, 10×10×10 k-mesh, 19×19×19 k-mesh for the density of states): 67 s on 4 vCPUs (Intel Xeon)."]}}